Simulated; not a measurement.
{"formula": "Li2TbSbSe4", "space_group": "P2/m", "property": "effective masses", "method": {"name": "r²SCAN without spin–orbit coupling or phonons, as the bare bands' conductivity masses, averaged over each edge's carriers at 300 K", "program": "Our DFT code and BoltzTraP2 26.3.1", "known_error": "We have no test with 4f electrons in the core, and in our tests against HSE06 with spin–orbit coupling, r²SCAN's mean masses were 8% off for the electrons of 12 semiconductors and 13% off for the holes of nine, which were mostly too light."}, "notes": ["A carrier's mass is the harmonic mean over directions.", "The distance to the next band is the least at one k-point, among the states within 0.1 eV of the edge.", "Spin–orbit coupling on its heavy atoms can change the masses markedly.", "Real 4f levels, which are left out, can lie within the gap, and then take the place of a band edge.", "Coordinates of k are in the reciprocal axes of the conventional cell.", "The remaining notes are on the crystal's structure and ground state.", "Tb is calculated as trivalent, with its 4f electrons held in the core, so their moment and levels are left out. Its PAW file is pslibrary's, regenerated with an added f projector that was set by agreement with VASP.", "The gap in r²SCAN is typically 20 to 30% too narrow, by our tests.", "The ground state's values with spin–orbit coupling are our DFT code's without it, plus the changes that VASP finds in r²SCAN, since our DFT code can't add it with our PAW files that hold 4f electrons in the core."], "values": {"electron_mass_mₑ": 0.35, "electron_masses_by_direction_mₑ": {"along b": 0.2, "along c": 0.39, "normal to the bc plane": 1.1}, "electron_density_of_states_mass_mₑ": 0.58, "effective_density_of_conduction_states_at_300_K_per_cm3": 1.1e+19, "conduction_bottom_at": "zone-boundary point k = (0.5, 0, 0)", "distance_to_the_next_conduction_band_eV": 0.6, "hole_mass_mₑ": 0.32, "hole_masses_by_direction_mₑ": {"at 17° from c": 0.15, "at 17° from the normal to the bc plane": 0.57, "along b": 0.83}, "hole_density_of_states_mass_mₑ": 0.4, "effective_density_of_valence_states_at_300_K_per_cm3": 6.3e+18, "valence_top_at": "zone-boundary point k = (0, 0.5, 0)", "distance_to_the_next_valence_band_eV": 1.23}, "structure": {"cell": {"a": 6.916, "b": 4.058, "c": 7.074, "beta": 109.92}, "sites": [["Li", "1a", 0, 0, 0], ["Li", "1f", 0, 0.5, 0.5], ["Tb", "1e", 0.5, 0.5, 0], ["Sb", "1g", 0.5, 0, 0.5], ["Se", "2m", 0.2476, 0, 0.7478], ["Se", "2n", 0.2448, 0.5, 0.2473]], "relaxed_in": "r²SCAN", "starting_structure": "a calculated one from the Alexandria database"}, "ground_state": {"method": "r²SCAN", "program": "our DFT code", "energy_above_hull_meV_per_atom": 12, "magnetic_order_without_4f_moments": "none"}, "run_times": {"this_property": ["Our DFT code, r²SCAN single point with band energies (8 atoms, 54 k-points, bands at 78 k-points): 17 s on 4 vCPUs (Intel Xeon).", "Our DFT code, r²SCAN single point with band energies, 4 runs (8 atoms, 54 k-points): from 9 s (bands at 290 k-points) to 14 s (bands at 320 k-points) on 16 vCPUs (Intel Xeon), summing to 49 s.", "BoltzTraP2, band interpolation and Boltzmann transport (8 atoms, 3 bands, 591 irreducible k-points): 8 s on 4 vCPUs (Intel Xeon).", "Together these used 15 vCPU-minutes."]}}